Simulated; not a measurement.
{"formula": "Ag2SnSe2S", "space_group": "Cmc2_1", "property": "point defect", "of": {"defect": "Se on S's site"}, "method": {"name": "r²SCAN+rVV10 supercell at one k-point, searched from several starting structures in PBEsol, corrected for its size, and set against HSE06's band edges", "program": "VASP 6.6.1, with our DFT code for the band edges and the permittivity, and pydefect 0.10.1 for the correction", "known_error": "This sort of defect wasn't checked systematically, but donors' levels deeper than 0.1 eV were 0.4 eV from measured ones on average, and anion vacancies' 0.6 eV; formation energies were 0.5 eV off for Schottky and Frenkel pairs, nearly all in halides, and a like calculation of neutral oxygen vacancies was 0.8 eV off."}, "notes": ["An electron that might trap itself beside it wasn't sought. Only the nearest neighbours are listed, so longer bonds may be left out.", "The remaining notes are on the crystal's structure and ground state.", "r²SCAN+rVV10 puts Cu's and Ag's filled d levels too high, so such a compound's gap is typically 0.6 to 1.1 eV too narrow, and can close."], "caution": "Some of these results are doubtful; see the notes after them.", "structure": {"cell": {"a": 12.493, "b": 7.324, "c": 6.826}, "sites": [["Ag", "8b", 0.1465, 0.1598, 0], ["Sn", "4a", 0, 0.3315, 0.4779], ["Se", "8b", 0.1699, 0.178, 0.3801], ["S", "4a", 0, 0.3517, 0.8466]], "relaxed_in": "r²SCAN+rVV10", "starting_structure": "a calculated one from the Alexandria database"}, "values": {"stable_charges": null, "transition_levels": null, "formation_energy_with_fermi_level_at_valence_band_top_eV": null, "formation_energy_with_fermi_level_in_mid_gap_eV": null}, "ground_state": {"method": "r²SCAN+rVV10", "program": "our DFT code", "energy_above_hull_meV_per_atom": 39, "magnetic_order": "none"}, "notes_on_the_results": {"notes": ["Charges from +2 to −2 were calculated, in a supercell of 48 atoms whose images lie 10.0 Å apart. There, at one mean-value k-point, away from Γ, VASP relaxed 17 defect structures with PBEsol, and then, with r²SCAN+rVV10, the best at each charge that the defect held. A relaxation stops, often at its first step in the second functional, once it is predicted to gain under 4 meV more in the first or 8 meV in the second, and that gain is counted. One that runs out of steps may have up to 50 meV left. The size correction (after Kumagai and Oba) uses a static permittivity of 10.4 to 13.2 by axis, from our DFT code's perturbation theory with r²SCAN. That functional gives this crystal a direct gap of only 0.35 eV, so the permittivity is a rough one, from a coarse k-mesh that avoids the points of high symmetry.", "The band edges are HSE06's, by our DFT code, 0.8 eV apart. Aligned by the mean electrostatic potential, HSE06's valence-band top lies 0.38 eV below r²SCAN+rVV10's, and its conduction-band bottom 0.22 eV above r²SCAN+rVV10's, whose gap is 0.21 eV with the supercell's settings. These values leave out spin–orbit coupling, which hardly changes the ground state's gap. Unless it is said below, a deep level stays put while those edges move, so its depth changes by that edge's shift.", "The defect's levels aren't settled, since at a charge of −2 the whole cell rearranged. Started from the same rearrangement, the perfect supercell gains nothing that matters in PBEsol, so the rearrangement is the defect's own, and reaches too far for this cell.", "The study goes on without counting those runs of the defect, so none of the numbers below is settled. The states that are counted give no level in the gap.", "At a charge of 0, it has 2 Sn at 2.58 to 2.62 Å and 2 Ag at 2.65 Å, where S had 2 Sn at 2.49 to 2.52 Å and 2 Ag at 2.53 Å.", "Formation energy, not settled: −0.05 eV with the Fermi level in mid-gap (−0.05 eV at the valence-band top and −0.05 eV at the conduction-band bottom), under the conditions of growth that favour the defect most, with chemical potentials, counted from the elements at 0 K, of −0.05 eV for Se and −0.16 eV for S, in equilibrium with solid SnS₂ from the Materials Project and solid SnSe₂ from the Materials Project. Where the energy is below zero, the defect would form until it had moved the Fermi level. These energies put the crystal 39 meV per atom above its competing phases of other formulas, so it is taken as level with them, which narrows the chemical potentials' range or fixes them.", "At a charge of −2 at least one starting structure didn't settle, or rearranged the whole cell, and is left out.", "These further numbers aren't settled. Another state at a charge of −2 isn't counted, since the whole cell rearranged. If it is counted, then by r²SCAN+rVV10's own states, at 0, −1 and −2, the uncounted state at a charge of −2 misses being stable by 0.18 eV."]}, "run_times": {"this_property": ["Our DFT code, r²SCAN single point, 2 runs (12 atoms): 26 s (36 k-points) and 39 s (120 k-points) on 4 vCPUs (Intel Xeon).", "Our DFT code, r²SCAN single point with band energies (12 atoms, 72 k-points, bands at 84 k-points): 13 s on 16 vCPUs (AMD EPYC).", "Our DFT code, r²SCAN single point with band energies, 2 runs (12 atoms): 22 s (64 k-points, bands at 4 k-points) and 36 s (72 k-points, bands at 8 k-points) on 4 vCPUs.", "Our DFT code, HSE06 single point with band energies, 2 runs (12 atoms, 60 k-points): 3.0 min (bands at 1 k-point) and 5.2 min (bands at 5 k-points) on 16 vCPUs (AMD EPYC).", "Our DFT code, HSE06 single point (12 atoms, 60 k-points): 1.9 min on 16 vCPUs (AMD EPYC).", "Our DFT code, r²SCAN DFPT permittivity and Born charges with their ground state (12 atoms, 36 k-points): 4.1 min on 16 vCPUs (AMD EPYC).", "Our DFT code, r²SCAN DFPT Γ-point phonons with their ground state (12 atoms, 36 k-points): 16 min on 16 vCPUs (AMD EPYC).", "pydefect, finite-size charge corrections, 16 runs: 2 to 3 s each on 4 vCPUs (Intel Xeon), summing to 37 s.", "Its runs, timed or not, include those on the perfect crystal, and any on an element, but not those behind its hull of competing phases."]}}